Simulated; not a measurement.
{"formula": "AgPdZr2F11", "space_group": "C2/m", "property": "surface energy and band edges", "of": {"face": "(1 1 -1)", "terminations": ["F, with AgF at 0.38 Å and F at 1.23 Å beneath it as cut", "F, with F at 1.23 Å beneath it as cut"]}, "method": {"name": "r²SCAN on a slab, with HSE06 for the band edges that are marked so", "program": "dft", "known_error": "Magnets with a gap are untested, and on ten faces of other crystals ionisation energies were on average 0.8 eV too low in r²SCAN and 0.4 eV off in HSE06, and up to 1.7 and 1.1 too low."}, "notes": ["The slab was started in the crystal's magnetic order, and no other was tried at the face.", "The band edges are the crystal's own, and leave out the face's states in the gap, which either side may hold.", "The moments are sizes, for each element's outermost atoms, however deep those lie. Each is within a sphere whose radius is about 0.4 of its atom's shortest bond, so a change in that bond at the face changes the value by that alone.", "The cut isn't flat, but goes round some atoms.", "The cut breaks 4.3 Ag–F (2.35 to 2.37 Å), 4.3 Pd–F (2.18 Å) and 2.2 Zr–F (2.10 Å) bonds per nm², besides 4.3 Ag–F (2.79 Å) contacts, for the two new faces together.", "The slab's two sides differ, so its energy and stress are their means, and any pair of numbers is in the order of the terminations.", "The slab's atoms weren't shaken in DFT, so any distortion that orders the orbitals at the face may have been missed. In our tests with a U on six faces whose ions have a choice of orbitals, shaking lowered two surface energies, by 12 and 23%.", "The slab is bare and stoichiometric. A learned potential (PET-OMat) chose its cut and starting positions, from which r²SCAN relaxed it, with its middle held. A reconstruction may have been missed.", "The remaining notes are on the crystal's structure and ground state.", "r²SCAN can choose the wrong magnetic order, or give one to a crystal that really has none."], "caution": "Some of these results are doubtful; see the notes after them.", "values": {"mean_surface_energy_J_per_m2": 0.48, "ionisation_energy_eV": [6.17, 7.53], "electron_affinity_eV": [4.79, 6.14], "ionisation_energy_hse06_eV": [7.2, 8.64], "electron_affinity_hse06_eV": [4.04, 5.48], "empty_surface_states_below_conduction_bottom_eV": 0.77, "mean_tensile_surface_stress_averaged_over_directions_N_per_m": 0.4, "outer_atoms_move_out_from_slab_middle_A": [{"F": -0.04}, {"F": 0.02}], "moment_within_spheres_of_topmost_atoms_μB": [{"Pd": 1.41}, {"Pd": 1.41}], "their_moment_within_spheres_in_the_crystal_μB": [{"Pd": 1.47}, {"Pd": 1.47}]}, "structure": {"cell": {"a": 9.461, "b": 6.992, "c": 7.842, "beta": 116.26}, "sites": [["Ag", "2a", 0, 0, 0], ["Pd", "2c", 0, 0, 0.5], ["Zr", "4i", 0.4931, 0, 0.7638], ["F", "2d", 0, 0.5, 0.5], ["F", "4g", 0, 0.3361, 0], ["F", "4i", 0.2555, 0, 0.6539], ["F", "4i", 0.2767, 0, 0.1078], ["F", "8j", 0.0171, 0.2151, 0.3081]], "relaxed_in": "r²SCAN", "starting_structure": "a measured one from the Crystallography Open Database", "slab": {"atoms": 90, "thickness_A": 30.1, "surface_cell": {"a": 5.88, "b": 7.95, "gamma": 82.3}}}, "ground_state": {"method": "r²SCAN", "program": "dft", "energy_above_hull_meV_per_atom": 22, "magnetic_order": "antiferromagnetic"}, "notes_on_the_results": {"notes": ["Relaxing moves Ag atoms by up to 1.9 Å, so the values are of a face that has rearranged, and may no longer end as it was cut.", "Another cut of this face gives 0.43 J/m², as the mean of its two sides.", "The remaining notes are on the crystal's structure and ground state.", "Without a U, the gap in r²SCAN of a compound with moments on an open d shell can be several times too narrow."]}, "run_times": {"this_property": ["The learned potential PET-OMat, first guess at the structure, which DFT may not use (30 atoms): 9 s on 4 vCPUs (AMD EPYC).", "The learned potential PET-OMat, screening and relaxations of candidate slabs, 4 runs: from 73 s (at most 96 atoms, 1 face) to 6.2 min (at most 200 atoms, 3 faces) on 16 vCPUs, summing to 15 min.", "r²SCAN relaxation in a fixed cell, 7 runs (spin-polarised, cell with vacuum): from 1.9 min (60 atoms, 9 k-points, 9 steps) to 6.3 min (150 atoms, 9 k-points, 5 steps) on 16 vCPUs (AMD EPYC), summing to 28 min.", "r²SCAN single point, 16 runs (spin-polarised): from 22 s (30 atoms, 36 k-points) to 4.4 min (90 atoms, 20 k-points, cell with vacuum) on 16 vCPUs (AMD EPYC), summing to 27 min.", "r²SCAN single point with band energies, 4 runs (spin-polarised): from 16 s (30 atoms, 20 k-points, bands at 1 k-point) to 7.3 min (90 atoms, 20 k-points, bands at 29 k-points, cell with vacuum) on 16 vCPUs (AMD EPYC), summing to 20 min.", "HSE06 single point with band energies (30 atoms, 20 k-points, bands at 9 k-points, spin-polarised): 1.9 min on 16 vCPUs (AMD EPYC).", "HSE06 single point, 3 runs (spin-polarised, cell with vacuum): from 4.0 min (60 atoms, 6 k-points) to 11 min (90 atoms, 4 k-points) on 16 vCPUs (AMD EPYC), summing to 21 min.", "Together these used 30 vCPU-hours.", "These runs were for 4 cuts of its faces together."]}}